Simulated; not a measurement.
{"formula": "NbAs", "space_group": "Pnma", "property": "electric field gradients and quadrupole couplings", "method": {"name": "r²SCAN", "program": "dft", "known_error": "In our tests on 74 crystals, 83 quadrupole couplings of various elements lay typically 10% from the measured ones, and within 25% four times in five, though small ones can be far off."}, "notes": ["The gradients are for atoms at rest. Vzz is the tensor's principal value of largest size. A coupling is the size of eQVzz/h, for the isotope's tabulated quadrupole moment Q (Stone, IAEA, INDC(NDS)-0833, 2021)."], "caution": "Some of these results are doubtful; see the notes after them.", "values": {"sites": {"Nb": {"Vzz_1e21_V_per_m2": 3.09, "asymmetry": 0.79, "isotope": "93Nb", "quadrupole_coupling_size_MHz": 23.9, "highest_NQR_line_MHz": 3.77}, "As": {"Vzz_1e21_V_per_m2": -6.32, "asymmetry": 0.68, "Vzz_axis": "at 16° to its shortest bond (to Nb)", "isotope": "75As", "quadrupole_coupling_size_MHz": 47.6, "highest_NQR_line_MHz": 25.6}}}, "structure": {"cell": {"a": 6.3, "b": 3.535, "c": 6.494}, "sites": [["Nb", "4c", 0.0059, 0.25, 0.1863], ["As", "4c", 0.2014, 0.25, 0.5779]], "relaxed_in": "r²SCAN", "starting_structure": "a calculated one from the Alexandria database"}, "ground_state": {"method": "r²SCAN", "program": "dft", "energy_above_hull_meV_per_atom": 69, "magnetic_order": "none"}, "notes_on_the_results": {"notes": ["By Löwdin's projections, As's p orbital along the axis of Vzz holds 1.27 electrons, and the two across it 1.19 each on average. These counts move charge from anions to cations, so they compare only between sites with like neighbours, and to about 0.03 electron. In our tests an imbalance of under 0.2 electron followed the gradient poorly.", "At Nb, a coarser mesh of k-points may change the gradient by up to a quarter, or by 0.04 × 10²¹ V/m² where it is small.", "The remaining notes are on the crystal's structure and ground state.", "The crystal lies 69 meV per atom above another structure of this formula, a measured one (COD 1537320) in space group I4_1md."]}, "run_times": {"this_property": ["r²SCAN single point with electric field gradients, 2 runs (8 atoms): 10 s (1,274 k-points) and 15 s (2,592 k-points) on 16 vCPUs (AMD EPYC).", "r²SCAN single point (8 atoms, 576 k-points): 33 s on 4 vCPUs (AMD EPYC).", "Together these used 8.9 vCPU-minutes."]}}